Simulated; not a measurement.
{"formula": "CaMgNi4", "space_group": "F-43m", "property": "plasma frequency and Fermi velocity", "method": {"name": "r²SCAN", "program": "The DFT code and BoltzTraP2 26.3.1", "known_error": "In our tests on 28 metals, its plasma frequencies missed the measured ones by 13% in the median and were mostly too high, most of all in the magnets Fe and FeSn, at 1.7 and 2.6 times the measured."}, "notes": ["BoltzTraP2 interpolated the bands from 104 irreducible k-points. The sums over the Fermi surface are at 300 K, without spin–orbit coupling. The plasma frequency is Drude's, unscreened. All electrons are taken to have one mean free path λ, which isn't calculated. Correlations that make electrons heavier are left out.", "These are the figures of the magnetic order that is given, and can change much with that order."], "caution": "The crystal's structure or ground state is in some doubt; see the notes after the results.", "structure": {"cell": {"a": 6.946}, "sites": [["Ca", "4a", 0, 0, 0], ["Mg", "4c", 0.25, 0.25, 0.25], ["Ni", "16e", 0.6242, 0.6242, 0.6242]], "relaxed_in": "r²SCAN", "starting_structure": "a calculated one from the Materials Project"}, "values": {"plasma_frequency_eV": 3.27, "rms_fermi_velocity_1e5_m_per_s": 2.85, "resistivity_times_mean_free_path_1e-16_ohm_m2": 15.6, "spin_polarisation_of_current_percent": 20}, "ground_state": {"method": "r²SCAN", "program": "dft", "energy_above_hull_meV_per_atom": 7, "magnetic_order": "ferromagnetic"}, "notes_on_the_results": {"notes": ["The mean plasma frequency is 2.53 eV for the majority spin and 2.07 eV for the minority spin, which add in squares. In these sums the two spins have 0.18 and 0.52 states per eV and atom, with root-mean-square velocities of 4.32 and 2.10 × 10⁵ m/s. With one relaxation time, the current's spin polarisation is 20%, in favour of the majority spin.", "The remaining notes are on the crystal's structure and ground state.", "DFT often gives a metal weak moments that the real one lacks, so this one's may not be real."]}, "run_times": {"this_property": ["r²SCAN single point with band energies, 2 runs (6 atoms, 1,024 k-points, spin-polarised): 27 s (bands at 45 k-points) and 34 s (bands at 104 k-points) on 4 vCPUs (AMD EPYC).", "r²SCAN single point with band energies (6 atoms, 1,024 k-points, bands at 320 k-points, spin-polarised): 14 s on 16 vCPUs (AMD EPYC).", "BoltzTraP2, band interpolation and Boltzmann transport, 2 runs (6 atoms, 12 bands): 9 s (104 irreducible k-points) and 10 s (45 irreducible k-points) on 4 vCPUs (Intel Xeon).", "Together these used 9.1 vCPU-minutes."]}}